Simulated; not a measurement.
{"step": "AlH2(acac)* → AlH2* + acac*", "abbreviations": {"acac": "acetylacetonate, C5H7O2"}, "face": "NiAl(100)", "about": "Part of a network of reactions for the thermal atomic layer deposition of NiAl on itself. The slab was cut from the crystal at rev-vdW-DF2's lattice (a = 2.881 Å), and is 8.6 Å thick, with its lowest 57% of atoms held and Al outermost. In rev-vdW-DF2 its surface energy is 26% above that of the lowest face that was tried, (110), at chemical potentials midway between those of the film's equilibria with its two neighbouring solids. In rev-vdW-DF2's tests of this slab with Cl, CO and an adatom, a finer k-mesh than the energies' moved an energy of adsorption by up to 0.02 eV (1.4%), a wider cell (where the site was the same) by 0.007 eV (0.4%), and more held layers by 0.03 eV (1.9%), where the percentages are of those energies' mean size.", "method": "Plane-wave PAW DFT in our DFT code. rev-vdW-DF2 made the structures and vibrations, from starts that learned potentials proposed, and r²SCAN+rVV10, optB88-vdW and RPBE are single points on those structures. optB88-vdW is close kin to rev-vdW-DF2, so their agreement shows little, and RPBE has no dispersion, so it binds large fragments too weakly. A star marks what is adsorbed. Each fragment is alone in its cell on a clean face, where a film that grows is crowded and rough. Energies are electronic, with no zero-point energy unless they say so. The slab is Al48Ni36, with its lowest 48 atoms held, in a cell of 1.00 nm² by 25 Å, with a dipole correction. Its k-mesh is 2×2 shifted for structures and 3×3 shifted for energies, which are extrapolated from a Gaussian smearing of 0.2 eV. Each energy had a search for lower electronic states. rev-vdW-DF2's also tested for a magnet, and the other methods have spin only where it found one. Wavenumbers are with the slab held still, so by the reduced mass the stretch of a bond to one of its atoms is too low, by up to about half where that atom is much the lighter. Reactants and products are each at their lowest found, and apart, from runs that aren't among those timed here. Free molecules and solids were relaxed in rev-vdW-DF2 too, in cells and meshes of their own, and each method has one cutoff for them and the slab. Atoms count as bonded within 1.22 times the sum of their covalent radii plus 0.1 Å, and hollows of different stacking aren't told apart.", "search": "The learned potential PET-MAD began 32 scans, and refined the lowest, which it also tried at 24 other places. Another learned potential climbed from 32 copies of the lowest tops. A second search began from a low pose of AlH2(acac)* that DFT had relaxed. DFT tried 4 of the lowest paths, and a lower one may exist. Moves between sites and conformers are taken to be faster than the step. One calculator jumped between all these structures, which is the likely cause of any warning on its trajectory's energy.", "known_errors": ["Against 15 barriers of small molecules on Ru, Rh, Ir and NiAl, derived from measurements (three are those of functionals that match molecular beams, one of them RPBE), the mean absolute error was 0.41 eV (46% of the mean size) in rev-vdW-DF2, 0.50 (55%) in r²SCAN+rVV10, 0.35 (39%) in optB88-vdW and 0.16 (18%) in RPBE. On average rev-vdW-DF2 put the 7 from the gas 0.56 eV (77%) too low, the 5 splittings on the surface 0.29 eV (31%) too low and the 3 recombinations 0.28 eV (22%) too high. In rev-vdW-DF2, 29 differences between them of over 0.2 eV (0.87 on average) were 58% off, and 86% had the right sign. So rev-vdW-DF2 missed our pass mark (0.2 eV and 25%, with differences under 50% off and 85% right in sign). RPBE met it. Trends between faces are barely tested. No measured case had a halogen, a precursor or a large ligand, or was on Mo or a silicide.", "In all 26 whole reactions that were checked against tabulated enthalpies (of metal halides, carbonyls and RuO₄), all four methods put the way from the gaseous precursor to the film too far uphill, by a mean 1.6 to 1.9 eV a molecule (47% to 57% of the mean size). Their spread doesn't show this error, and how it's shared among the steps is unknown.", "A random 162 steps were searched again on PET-MAD alone, about three times as hard and from another seed. In rev-vdW-DF2 its top was over 0.1 eV lower (about 14% of a typical barrier) in 24, and that much higher in 11. Only 10 of the lower ones were converged saddles that lead to the products, and those were at most 0.5 eV lower.", "As a test of the program alone, VASP made r²SCAN+rVV10 single points on the same structures for 1099 steps of smaller fragments without spin. Its barriers differed from our DFT code's by a mean 0.004 eV (0.6% of their mean size), and by at most 0.03."], "outcome": "The top is a saddle that was converged on DFT's forces, with a negative curvature along its mode. DFT relaxations from its two sides gave the structures before and after it. Those could stop at 0.05 eV/Å, so either may be a shelf and no true minimum.", "top_above_the_reactants_eV": {"rev-vdW-DF2": 0.91, "r²SCAN+rVV10": 1.03, "optB88-vdW": 0.92, "RPBE": 0.75, "range": "0.28 eV, 31% of their mean size (0.12 eV without RPBE)"}, "top_above_the_free_molecule_eV": {"rev-vdW-DF2": -2.76, "r²SCAN+rVV10": -3.0, "optB88-vdW": -2.86, "RPBE": -1.23, "range": "1.77 eV, 72% of their mean size (0.24 eV without RPBE)", "signs": "agree"}, "reaction_energy_eV": {"rev-vdW-DF2": 0.18, "r²SCAN+rVV10": 0.29, "optB88-vdW": 0.15, "RPBE": 0.09, "range": "0.20 eV, 113% of their mean size (0.14 eV without RPBE)", "signs": "agree"}, "rates": {"about": "By transition-state theory, at kT/h over the highest in free energy of the top and the two sides, with no tunnelling, diffusion or count of equivalent paths. Where two fragments meet, a constant is per site, and is to be multiplied by both coverages. The adsorbate's atoms vibrate harmonically on a rigid slab, with imaginary modes and those under 50 cm⁻¹ raised to that, which understates the entropy of what is loosely bound.", "°C": [200, 300, 400], "forward": {"rev-vdW-DF2_zero_point_change_to_the_top_eV": -0.04, "rev-vdW-DF2_prefactor_over_the_top_at_300_°C_per_s": "2.3e+13", "log10_rate_constant_per_s": {"rev-vdW-DF2": [4.0, 5.7, 6.9], "r²SCAN+rVV10": [2.8, 4.7, 6.0], "optB88-vdW": [3.9, 5.6, 6.8], "RPBE": [5.7, 7.1, 8.1], "range": [2.9, 2.4, 2.1], "range_without_RPBE": [1.2, 1.0, 0.9]}}, "backward": {"rev-vdW-DF2_zero_point_change_to_the_top_eV": 0.04, "rev-vdW-DF2_prefactor_over_the_top_at_300_°C_per_s": "3.2e+13", "log10_rate_constant_per_s": {"rev-vdW-DF2": [5.2, 6.7, 7.7], "r²SCAN+rVV10": [5.2, 6.7, 7.7], "optB88-vdW": [4.9, 6.4, 7.5], "RPBE": [6.0, 7.4, 8.3], "range": [1.1, 1.0, 0.8], "range_without_RPBE": [0.3, 0.3, 0.2]}}, "from_the_gas": {"about": "Of an ideal gas that is trapped at every collision, and then either leaves or takes this step, on 15 sites a nm².", "collisions_per_site_and_s_at_10_Pa": [7100.0, 6500.0, 6000.0], "log10_chance_per_collision": {"rev-vdW-DF2": [0.0, 0.0, 0.0], "r²SCAN+rVV10": [0.0, 0.0, 0.0], "optB88-vdW": [0.0, 0.0, 0.0], "RPBE": [0.0, 0.0, 0.0], "range": [0.0, 0.0, 0.0], "range_without_RPBE": [0.0, 0.0, 0.0]}}}, "in_rev-vdW-DF2": {"apart": {"AlH2(acac)*": "Al to 4 Al; O to 1 Al (×2); C to 1 Al; H to 1 Al", "AlH2*": "Al to 4 Al; H to 1 Al", "acac*": "C to 1 Al (×3); O to 2 Al (×2)"}, "along_the_path": {"before": {"eV_against_the_top_on_the_structures_mesh": -0.93, "parting_Al1–O7_Å": 1.93, "bonded": "Al to 4 Al; C to 1 Al; O to 1 Al (×2); H to 1 Al"}, "top": {"eV_against_the_top_on_the_structures_mesh": 0.0, "parting_Al1–O7_Å": 3.47, "bonded": "Al to 2 Al; C to 1 Al (×2); O to 1 Al (×2); H to 1 Al"}, "after": {"eV_against_the_top_on_the_structures_mesh": -0.52, "parting_Al1–O7_Å": 5.11, "bonded": "Al to 4 Al; C to 1 Al (×2); O to 1 Al (×2); H to 1 Al"}}, "at_the_top": {"bonds_to_the_slab_Å": {"Al1–Al(s)": [2.51, 2.88], "C6–Al(s)": [2.08], "O7–Al(s)": [1.77], "C8–Al(s)": [2.31], "O15–Al(s)": [1.82], "H17–Al(s)": [1.73]}, "own_bonds_Å": {"C2–C6": 1.53, "C6–O7": 1.44, "C6–C8": 1.53, "C8–C10": 1.4, "C10–C11": 1.5, "C10–O15": 1.31, "Al1–H16": 1.6, "Al1–H17": 1.76}, "bader_charge_e": -3.04, "bader_charges_e": {"Al1": 0.86, "C2": 0.03, "C6": -0.06, "O7": -1.31, "C8": -0.38, "C10": 0.65, "C11": 0.01, "O15": -1.34}, "work_function_eV": {"clean": 4.22, "with_it": 4.0}, "largest_move_of_a_slab_atom_Å": 0.16, "wavenumbers_cm-1": "65i 78 84 122 134 150 151 185 224 247 256 278 316 322 354 369 455 456 470 490 559 598 687 784 865 888 942 985 1002 1009 1051 1086 1127 1191 1336 1338 1359 1401 1408 1417 1431 1447 1462 1826 2898 2916 2967 2972 2991 3017 3037", "structure_Å": "Al1 0.00 0.00 2.23; C2 -5.10 1.70 3.04; H3 -4.46 1.65 3.94; H4 -5.94 2.38 3.23; H5 -5.50 0.69 2.85; C6 -4.28 2.15 1.83; O7 -3.20 1.21 1.65; C8 -3.76 3.56 2.10; H9 -4.47 4.17 2.66; C10 -2.42 3.93 2.33; C11 -2.08 5.08 3.23; H12 -2.96 5.66 3.52; H13 -1.59 4.68 4.13; H14 -1.34 5.74 2.74; O15 -1.38 3.34 1.78; H16 0.04 0.18 3.82; H17 1.01 1.34 1.70; Al(s) -0.56 -1.07 0.03; Al(s) 1.10 1.40 -0.02; Al(s) -5.33 2.19 0.05; Al(s) -2.94 0.62 0.01; Al(s) -3.75 4.58 0.02; Al(s) -1.33 2.98 -0.01"}}, "notes": ["No barrier was sought between the gas and its adsorbed state."], "doubts": ["Some of these results are doubtful; see the notes after them."], "notes_on_the_results": {"doubts": ["AlH2(acac)* is 0.28 eV higher in rev-vdW-DF2 in the lowest pose found with no bond past the usual limit."]}, "run_times": ["a search for a fragment's poses with the learned potential PET-MAD (101 atoms): 749 s on 16 vCPUs (AMD EPYC).", "a search for a step's saddles with the learned potential PET-MAD, 2 runs (101 atoms): 737 to 1,836 s each on 16 vCPUs (AMD EPYC).", "rev-vdW-DF2 search for a saddle and its ends in our DFT code, with the learned potential PET-MAD choosing the steps, 3 runs (101 atoms): 433 to 970 s each on 16 vCPUs (AMD EPYC).", "rev-vdW-DF2 relaxation of a slab in our DFT code (84 atoms): 53 s on 16 vCPUs (Intel Xeon).", "rev-vdW-DF2 single point on a slab in our DFT code, with a search for lower electronic states, 3 runs (84 to 101 atoms): 25 to 516 s each on 16 vCPUs (AMD EPYC, Intel Xeon).", "r²SCAN+rVV10 single point on a slab in our DFT code, with a search for lower electronic states, 2 runs (84 to 101 atoms): 214 to 436 s each on 16 vCPUs (Intel Xeon).", "optB88-vdW single point on a slab in our DFT code, with a search for lower electronic states, 2 runs (84 to 101 atoms): 37 to 90 s each on 16 vCPUs (AMD EPYC, Intel Xeon).", "RPBE single point on a slab in our DFT code, with a search for lower electronic states, 2 runs (84 to 101 atoms): 45 to 58 s each on 16 vCPUs (Intel Xeon).", "searches for saddles and their ends with a learned potential, and not DFT (101 atoms): 24 s on one shared H100.", "rev-vdW-DF2 force constants of an adsorbate by finite differences in our DFT code, 3 runs (101 atoms): 424 to 675 s each on 16 vCPUs (AMD EPYC, Intel Xeon)."]}